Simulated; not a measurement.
{"formula": "BaLa2In2O7", "space_group": "P4_2/mnm", "property": "electric field gradients and quadrupole couplings", "method": {"name": "r²SCAN", "program": "dft", "known_error": "In our tests on 74 crystals, 83 quadrupole couplings of various elements lay typically 10% from the measured ones, and within 25% four times in five, though small ones can be far off."}, "notes": ["The gradients are for atoms at rest. Vzz is the tensor's principal value of largest size. A coupling is the size of eQVzz/h, for the isotope's tabulated quadrupole moment Q (Stone, IAEA, INDC(NDS)-0833, 2021). A site's number counts its element's sites in the structure's order.", "Spin–orbit coupling is left out, which can move the gradients at and beside In. In our tests it moved some heavy elements' by next to nothing, and Bi's in Bi₂Se₃ by over half.", "The remaining notes are on the crystal's structure and ground state.", "The gap in r²SCAN is typically 20 to 30% too narrow, by our tests."], "structure": {"cell": {"a": 5.942, "c": 20.798}, "sites": [["Ba", "4f", 0.2421, 0.2421, 0], ["La", "8j", 0.2257, 0.2257, 0.1846], ["In", "8j", 0.2424, 0.2424, 0.3989], ["O", "4e", 0, 0, 0.0914], ["O", "4e", 0, 0, 0.3679], ["O", "4g", 0.2969, 0.7031, 0], ["O", "8h", 0, 0.5, 0.1131], ["O", "8j", 0.3136, 0.3136, 0.29]], "relaxed_in": "r²SCAN", "starting_structure": "a measured one from the Crystallography Open Database"}, "values": {"sites": {"Ba": {"Vzz_1e21_V_per_m2": -12.8, "asymmetry": 0.42, "isotope": "137Ba", "quadrupole_coupling_size_MHz": 73.0, "highest_NQR_line_MHz": 37.6}, "La": {"Vzz_1e21_V_per_m2": 9.12, "asymmetry": 0.73, "isotope": "139La", "quadrupole_coupling_size_MHz": 45.4, "highest_NQR_line_MHz": 9.17}, "In": {"Vzz_1e21_V_per_m2": 4.4, "asymmetry": 0.55, "Vzz_axis": "towards a neighbouring O", "isotope": "115In", "quadrupole_coupling_size_MHz": 82.1, "highest_NQR_line_MHz": 13.3}, "O1": {"Vzz_1e21_V_per_m2": 5.75, "asymmetry": 0.13, "isotope": "17O", "quadrupole_coupling_size_MHz": 3.56, "highest_NQR_line_MHz": 1.06}, "O2": {"Vzz_1e21_V_per_m2": 5.03, "asymmetry": 0.24, "isotope": "17O", "quadrupole_coupling_size_MHz": 3.11, "highest_NQR_line_MHz": 0.924}, "O3": {"Vzz_1e21_V_per_m2": 7.61, "asymmetry": 0.06, "isotope": "17O", "quadrupole_coupling_size_MHz": 4.71, "highest_NQR_line_MHz": 1.41}, "O4": {"Vzz_1e21_V_per_m2": 5.36, "asymmetry": 0.04, "isotope": "17O", "quadrupole_coupling_size_MHz": 3.32, "highest_NQR_line_MHz": 0.996}, "O5": {"Vzz_1e21_V_per_m2": -1.37, "asymmetry": 0.49, "isotope": "17O", "quadrupole_coupling_size_MHz": 0.847, "highest_NQR_line_MHz": 0.244}}}, "ground_state": {"method": "r²SCAN", "program": "dft", "energy_above_hull_meV_per_atom": 0, "magnetic_order": "none"}, "notes_on_the_results": {"notes": ["By Löwdin's projections, In's p orbital along the axis of Vzz holds 0.43 electrons, and the two across it 0.43 each on average. These counts move charge from anions to cations, so they compare only between sites with like neighbours, and to about 0.03 electron. In our tests an imbalance of under 0.2 electron followed the gradient poorly."]}, "run_times": {"this_property": ["r²SCAN single point with electric field gradients (48 atoms, 50 k-points): 21 s on 16 vCPUs (AMD EPYC).", "r²SCAN single point (48 atoms, 50 k-points): 38 s on 16 vCPUs (AMD EPYC).", "Together these used 16 vCPU-minutes."]}}